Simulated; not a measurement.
{"property": "adsorption energy beyond DFT", "adsorbate": "SiH4", "adsorbate_name": "silane", "adsorbate_formula": "H4Si", "surface": "TiN(111), with a full layer of O in the places of the next N, and H on one O in three", "series": ["Adsorption of the hydrides of Si, P, S and Cl on TiN(111), with a full layer of O in the places of the next N, and H on one O in three, changing the element", "Adsorption of the chlorosilanes on TiN(111), with a full layer of O in the places of the next N, and H on one O in three, changing the number of Cl", "Adsorption of the methylsilanes on TiN(111), with a full layer of O in the places of the next N, and H on one O in three, changing the number of methyl groups", "Adsorption of the dimethylaminosilanes on TiN(111), with a full layer of O in the places of the next N, and H on one O in three, changing the number of amino groups", "Adsorption of the compounds SiX4 on TiN(111), with a full layer of O in the places of the next N, and H on one O in three, changing the ligands", "Adsorption of SiH4 on the metals, nitrides and oxides that meet in selective deposition, changing the surface", "Adsorption of SiH4 on TiN(111), changing how the surface is ended"], "definition": "The energy of the slab with one adsorbate, less those of the relaxed clean slab and the free adsorbate, so that a negative one means binding. It has no zero-point, thermal or spin–orbit term.", "slab": "The slab was cut from the bulk crystal, with 7 atomic layers, of which 4 are Ti. The lowest 3 are held at the bulk's places. A held layer of O covers its back. Its cell has 48 Ti, 36 N, 24 O and 4 H, and one adsorbate on one side, which is 1.08 per nm².", "structures": "A value beyond DFT is from single points on r²SCAN+rVV10's lattice and structures, and not at its own minimum. The structure with the adsorbate is the lowest found in which it stays whole, from poses that learned potentials proposed. No atom of it is within bonding distance of the surface, and it has no ordinary hydrogen bond.", "methods": {"RPA": "Exact exchange and the RPA's correlation on PBEsol's orbitals, with PAW, cutoffs of 570 eV for the orbitals and 200 eV for the response, and the DFT code's own corrections for that cutoff and for the mesh. It takes the whole slab, without spin, in a cell 26 Å high, with a shifted 2×2 mesh, and the free adsorbate in a box. The slab has Fermi–Dirac smearing of 0.1 eV.", "the functionals": "Plane-wave PAW DFT, with a dipole correction and Gaussian smearing of 0.2 eV, extrapolated to none. r²SCAN+rVV10 relaxed the slabs at a cutoff of 570 eV with a shifted 2×2 mesh, and their energies are single points with a shifted 3×3 mesh. rev-vdW-DF2 and vdW-DF2 each relaxed the lowest structure and its references again, with no search of its own (so a looser form may be lower in it) and with the slab scaled to its own lattice, at 510 eV (570 for vdW-DF2). The free adsorbate is in a box, at Γ with 0.01 eV of smearing. The DFT code's cutoffs are the middle of a smooth edge, and its single points have its search for lower electronic states. The slab's runs have no spin."}, "known_errors": {"beyond DFT": "This sort of face and adsorbate is unchecked against measurements. In tests of convergence alone, a finer mesh or a higher response cutoff moved the RPA by 0.01 eV (1%) on average.", "the functionals": "This sort of face wasn't checked against measurements. On others r²SCAN+rVV10 mostly bound small adsorbates too strongly, with mean errors of 23% for atoms, radicals and CO on bare metals, 31% for other molecules there and 41% on bare conducting compounds. Against the RPA on its own structures, on Cu, Ru, Mo and TiN, r²SCAN+rVV10 bound molecules more strongly by 0.42 eV on average (44%, in 38 cases), and atoms and radicals by 0.45 eV (12%, in 17). rev-vdW-DF2 did so by 21% and 13%. In 70 random cases, two searches that were at least as thorough as this one differed by over 0.05 eV in five (by up to 1.2 eV, or about 50%), and in a sixth only one of them found a minimum with the molecule whole. So a lower structure is missed in a few per cent or more. In 25 cases, 1.3 to 2 times the area moved the energy by 0.02 eV on average (1%), and 0.19 at most. On ten metallic faces two more held layers moved CO's and O's energies by 0.06 eV on average (2%), and by 0.13 at most."}, "notes": ["The full, ordered layer is an idealised ending."], "adsorption_energy_eV": {"RPA": -0.25, "r²SCAN+rVV10": -0.31, "rev-vdW-DF2": -0.29, "vdW-DF2": -0.32}, "agreement": "All the methods agree on the sign.", "structure": {"about": "In Å, from the slab's nearest atom, with z along the outward normal.", "cell_ang": [[10.347, 0.0, 0.0], [-5.174, 8.961, 0.0], [0.0, 0.0, 27.0]], "adsorbate": ["Si -2.56 -1.48 1.86", "H -3.91 -1.10 1.41", "H -1.55 -0.49 1.41", "H -2.20 -2.85 1.41", "H -2.56 -1.48 3.35"], "nearest_atoms_of_the_slab": ["H 0.00 0.00 0.00", "H -5.13 -0.01 0.00", "H -2.55 -4.45 0.00", "O -2.56 -1.48 -1.07", "O -2.56 -4.46 -0.96", "O 0.03 0.01 -0.96", "O -5.14 0.01 -0.96", "O -5.14 -2.97 -1.07", "O 0.03 -2.97 -1.07", "O -2.56 1.51 -1.07", "Ti -1.65 -2.90 -2.09", "Ti -4.24 -1.54 -2.10", "Ti -1.77 0.02 -2.10"]}, "run_times": ["the RPA on PBEsol's orbitals, in the DFT code, 2 runs (112 to 117 atoms): 184 to 190 s each on one H200.", "the RPA on PBEsol's orbitals, for the free adsorbate, in the DFT code (5 atoms): 13 s on one H200."]}